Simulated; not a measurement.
{"formula": "Ca2SnO4", "space_group": "Pbam", "property": "core-level shift in X-ray photoemission", "of": {"line": "Ca 2p", "reference": "calcium, in space group 225"}, "method": {"name": "r²SCAN without spin–orbit coupling, with a core electron taken out of one atom in a supercell of 56 atoms, and the valence electrons relaxed (ΔSCF). Our own script subtracts the reference crystal's result", "program": "VASP 6.6.1, with our DFT code and pydefect 0.10.1 for a charged supercell's images", "known_error": "In our tests on 16 lines of oxides with a gap, 11 shifts were 0.4 to 1.5 eV above the measured ones, by 1.1 on average, and the others, which were Ti's and those of the narrow-gap Bi₂O₂Se, were up to 0.8 below them."}, "notes": ["The hole leaves the supercell charged. The screening part includes a correction of +0.62 eV for its periodic images, with the electrons' permittivity of 3.6 to 3.8 that our DFT code gives in r²SCAN.", "Counted from the valence band's top, as the known error's measurements of such crystals are too, a shift tells as much of that top as of the atom's charge. Counted from the Fermi level, as most spectra are, the line would lie higher by up to that top's real distance from the conduction band. The top is r²SCAN's, whose error differs between kinds of state, so a small shift between two crystals with unlike tops may be the functional's.", "A positive shift is a higher binding energy than the reference's. The initial-state part is from the level's depth in the ground state, and the screening part is positive where the hole is screened less well than in the reference. Satellites, vibrations and surfaces are left out.", "The level's depth is from the crystal's own cell, and the screening part from two runs of the supercell with the same settings, with the hole and without. There the hole's atom is a species of its own, and the others may have softer PAW files.", "The reference was calculated at its measured structure.", "The remaining notes are on the crystal's structure and ground state.", "The gap in r²SCAN is typically 20 to 30% too narrow, by our tests."], "values": {"binding_energy_from_the_valence_band_top_eV": 343.44, "binding_energy_shift_eV": -2.76, "initial_state_part_eV": -5.32, "screening_part_eV": 2.56, "counted_from": "the valence band's top", "reference_counted_from": "the Fermi level"}, "structure": {"cell": {"a": 5.743, "b": 9.717, "c": 3.266}, "sites": [["Ca", "4g", 0.0702, 0.3184, 0], ["Sn", "2b", 0, 0, 0.5], ["O", "4g", 0.2274, 0.0483, 0], ["O", "4h", 0.1357, 0.8073, 0.5]], "relaxed_in": "r²SCAN", "starting_structure": "a measured one from the Crystallography Open Database"}, "ground_state": {"method": "r²SCAN", "program": "our DFT code", "energy_above_hull_meV_per_atom": 0, "magnetic_order": "none"}, "run_times": {"this_property": ["Our DFT code, r²SCAN DFPT permittivity and Born charges with their ground state (14 atoms, 60 k-points, further k-points of its own for the field's response): 21 s on 16 vCPUs (Intel Xeon).", "pydefect, image-charge correction: 2 s on 4 vCPUs (AMD EPYC).", "Its runs, timed or not, include those on its reference."]}}